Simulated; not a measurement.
{"formula": "HfO2", "space_group": "Pnma", "property": "point defect", "of": {"defect": "Ta on Hf's site"}, "method": {"name": "r²SCAN supercell at one k-point, searched from several starting structures in PBEsol, relaxed in VASP, given its energies by single points in our DFT code, corrected for its size, and set against HSE06's band edges", "program": "VASP 6.6.1 for the supercells' structures, with our DFT code for their energies, our DFT code for the band edges and the permittivity, and pydefect 0.10.1 for the correction", "known_error": "Twenty donors' levels were 0.15 eV from measured ones on average, but the seven deeper than 0.1 eV were 0.4 off and the worst 1.4; formation energies were 0.5 eV off for Schottky and Frenkel pairs, nearly all in halides, and a like calculation of neutral oxygen vacancies was 0.8 eV off. All those tests but the oxygen vacancies' had VASP's energies for the supercells, and not our DFT code's. The cells weren't relaxed again in our DFT code, which would usually change the energies only slightly. A capture's relaxation and emission peak are more sensitive to that."}, "notes": ["Charges from +1 to −1 were calculated, in a supercell of 96 atoms whose images lie 10.8 Å apart. There, at one mean-value k-point, away from Γ, VASP relaxed twelve defect structures with PBEsol, and then, with r²SCAN, the best at each charge that the defect held. A relaxation stops, often at its first step in the second functional, once it is predicted to gain under 4 meV more in the first or 8 meV in the second, and that gain is counted. One that runs out of steps may have up to 50 meV left. The size correction (after Kumagai and Oba) uses a static permittivity of 25 to 27 by axis.", "Where Ta has a partly filled d or f shell, its levels are less sure, since r²SCAN misplaces such a shell.", "Spin–orbit coupling is left out, though it is strong in the 5d shell of Ta, so any level or spin that involves that shell is less sure.", "The remaining notes are on the crystal's structure and ground state.", "The gap in r²SCAN is typically 20 to 30% too narrow, by our tests."], "caution": "Some of these results are doubtful; see the notes after them.", "values": {"host_band_gap_eV": 4.98, "stable_charges": [1, 0], "further_charges_may_be_stable": true, "transition_levels": [{"charges": "+1/0", "above_valence_band_eV": 4.22, "below_conduction_band_eV": 0.75, "kind": "electron localised at the defect"}], "formation_energy_with_fermi_level_at_valence_band_top_eV": {"+1": -3.09, "0": 1.14, "-1": 6.18}, "formation_energy_with_fermi_level_in_mid_gap_eV": -0.6, "growth_for_these_energies": {"favours_the_defect": "most", "chemical_potentials_from_elements_at_0_K_eV": {"Ta": -0.11, "Hf": -2.49}, "in_equilibrium_with": ["solid Ta₄O₅ (structure by analogy)", "solid Ta₂O₅ (structure by analogy)"]}, "unpaired_electrons": {"+1": 0, "0": 1}, "capture_of_a_carrier": {"charge_before": 0, "captures": "hole", "zero_phonon_line_eV": 4.22, "relaxation_energy_eV": 0.85, "mean_phonon_energy_meV": 63, "huang_rhys_factor": 13.6, "classical_barrier_to_nonradiative_capture_eV": 3.33, "emission_peak_if_radiative_eV": 3.37, "emission_width_at_300_K_eV": 0.59}}, "structure": {"cell": {"a": 5.541, "b": 3.317, "c": 6.468}, "sites": [["Hf", "4c", 0.2479, 0.25, 0.109], ["O", "4c", 0.3602, 0.25, 0.4244], ["O", "4c", 0.4775, 0.25, 0.8404]], "relaxed_in": "r²SCAN", "starting_structure": "a calculated one from the Materials Project"}, "ground_state": {"method": "r²SCAN", "program": "our DFT code", "energy_above_hull_meV_per_atom": 116, "magnetic_order": "none"}, "notes_on_the_results": {"notes": ["Aligned by the mean electrostatic potential, HSE06's valence-band top lies 0.70 eV below r²SCAN's, and its conduction-band bottom 0.35 eV above r²SCAN's, whose gap is 3.93 eV with the supercell's settings. These values leave out spin–orbit coupling, which narrows the ground state's gap by 0.05 eV. Unless it is said below, a deep level stays put while those edges move, so its depth changes by that edge's shift.", "The formation energies and levels are from single points in our DFT code with r²SCAN, at the same k-point, on the structures that VASP relaxed: the perfect cell's and the defect's at charges of +1, 0 and −1, and also as the trapped electron distorts it. The elements' energies are our DFT code's too, as the chemical potentials are. The structures, the spins, the orbitals that decide which states count and the relaxation that follows a capture are VASP's. So are r²SCAN's own gap and band edges above, and the energy by which the perfect crystal traps a carrier, which therefore compares only roughly with the energies here.", "At the level (+1/0) the electron is localised on a single Ta (one with 9 O neighbours). Its energy is taken from the orbital that it fills, in the distorted cell with that orbital empty, since r²SCAN would spread it out, and moves with the conduction-band bottom from r²SCAN to HSE06. It isn't known whether the defect can turn negative, since no starting structure put a second electron into the first one's distortion.", "At a charge of +1, it has 9 O at 2.08 to 2.52 Å, where Hf had 9 O at 2.13 to 2.56 Å. At a charge of 0 the defect has the localised electron. 72% of its orbital is on one Ta. The Ta's 9 bonds to O, of 2.08 to 2.52 Å, change by between −0.09 and +0.39 Å. The Ta moves 0.18 Å relative to those neighbours.", "At a charge of 0 the defect can capture a hole from the valence-band top, which frees 4.22 eV. The atoms then move, by 3.4 amu^½ Å in mass-weighted distance, and give 0.85 eV to phonons, so the emission peaks at 3.37 eV. Of that relaxation, 0.30 eV is the correction for the cell's size, mostly for the ions' polarisation beyond it. The motion and its forces are only those within the cell. By the forces that set off that motion, the phonons' mean energy is 63 meV, and so the Huang–Rhys factor is 14. That makes the band 0.54 eV wide at half its height in the cold, and 0.59 eV at 300 K. The two states' parabolas cross 3.3 eV up, which is the classical barrier to capture without light. Any error in HSE06's gap passes into these energies. Stiff modes rule the phonons' mean energy, so the Huang–Rhys factor is a lower bound. This isn't the light of a transition within Ta's own d or f shells, which wasn't calculated. The hole is taken from its band's edge, though by this method it first traps itself in this crystal, by 0.35 eV, which would lower the zero-phonon line by as much. In our tests in GaN, this method's emission peaks were 0.15 to 0.9 eV too low.", "O₂ is taken as no richer than at 1000 K and 1 bar, and all else is at 0 K. With the Fermi level less than 3.09 eV above the valence-band top its energy is below zero, so it would form until it had pushed the Fermi level back.", "Only the nearest neighbours are listed, so longer bonds may be left out. HSE06 often makes so wide a gap too narrow, by a few tenths of an eV or, in the widest, by over 2 eV, so levels may lie further from one edge or both than is given, and one just inside the true gap may be missed. The edges' error also passes into the formation energies of charged states, and of those with a shallow or localised carrier.", "The remaining notes are on the crystal's structure and ground state.", "The crystal lies 116 meV per atom above another structure of this formula, a measured one (COD 1528988) in space group P2_1/c."]}, "run_times": {"this_property": ["Our DFT code, r²SCAN single point (12 atoms, 72 k-points): 4 s on 4 vCPUs (Intel Xeon 6975P-C).", "Our DFT code, HSE06 single point (12 atoms, 54 k-points): 21 s on 16 vCPUs (AMD EPYC).", "Our DFT code, r²SCAN single point with band energies (12 atoms, 250 k-points, bands at 4 k-points): 8 s on 4 vCPUs (AMD EPYC 9R45).", "Our DFT code, r²SCAN DFPT Γ-point phonons, permittivity and Born charges with their ground state (12 atoms, 72 k-points, further k-points of its own for the field's response): 21 s on 16 vCPUs (AMD EPYC).", "pydefect, finite-size charge corrections, 20 runs: 2 to 4 s each on 4 vCPUs, summing to 45 s.", "Our DFT code, r²SCAN single point, 5 runs (96 atoms, 1 k-point): from 47 s (charged cell) to 1.9 min (spin-polarised) on 4 vCPUs (Intel Xeon), summing to 6.9 min.", "Our DFT code, r²SCAN single point with band energies (12 atoms, 250 k-points, bands at 18 k-points): 10 s on 4 vCPUs (Intel Xeon).", "Its runs, timed or not, include those on the perfect crystal, and any on an element, but not those behind its hull of competing phases."]}}